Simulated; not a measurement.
{"formula": "Sc2RuZn3", "space_group": "R-3m", "property": "surface energy and work function", "of": {"face": "(1 0 -1 1)", "termination": "half a plane of Zn, with Sc at 0.53 Å beneath it as cut"}, "method": {"name": "r²SCAN on a slab", "program": "dft", "known_error": "In our r²SCAN tests, work functions were 0.2 eV too low on average and up to 0.7 (37 faces of 16 crystals), and five elements' mean surface energies within 21% of measurement; compounds' are untested."}, "notes": ["The surface stress is rough: in our test on one face of a metal, it went from 0.8 to 1.9 N/m with the mesh and the thickness.", "The cut leaves half of one plane on each side, and a face that ends in a whole plane can have very different values.", "The cut breaks 30.1 Sc–Zn (3.03 to 3.06 Å), 12.9 Sc–Sc (3.11 to 3.32 Å), 8.6 Sc–Ru (2.97 Å), 8.6 Zn–Zn (2.54 Å) and 4.3 Ru–Zn (2.62 Å) bonds per nm², for the two new faces together.", "The slab is bare and stoichiometric. A learned potential (PET-OMat) chose its cut and starting positions, from which r²SCAN relaxed it. A reconstruction may have been missed, and no other thickness was tried."], "values": {"surface_energy_J_per_m2": 1.63, "work_function_eV": 3.32, "tensile_surface_stress_averaged_over_directions_N_per_m": 1.8, "outer_atoms_move_out_from_slab_middle_A": {"Zn": -0.04}}, "structure": {"cell": {"a": 5.074, "c": 13.049}, "sites": [["Sc", "6c", 0, 0, 0.3729], ["Ru", "3a", 0, 0, 0], ["Zn", "9d", 0.5, 0, 0.5]], "relaxed_in": "r²SCAN", "starting_structure": "a calculated one from the Alexandria database", "slab": {"atoms": 48, "thickness_A": 16.7, "surface_cell": {"a": 5.24, "b": 8.89, "gamma": 92.2}}}, "ground_state": {"method": "r²SCAN", "program": "dft", "energy_above_hull_meV_per_atom": 6, "magnetic_order": "none"}, "notes_on_the_results": {"notes": ["Another cut of this face gives 1.59 J/m², as the mean of its two sides."]}, "run_times": {"this_property": ["The learned potential PET-OMat, first guess at the structure, which DFT may not use (6 atoms): 6 s on 4 vCPUs (AMD EPYC).", "The learned potential PET-OMat, screening and relaxations of candidate slabs, 4 runs (at most 112 atoms): from 54 s (1 face) to 2.5 min (12 faces) on 16 vCPUs, summing to 5.4 min.", "r²SCAN relaxation in a fixed cell, 6 runs (cell with vacuum): from 24 s (24 atoms, 64 k-points, 5 steps) to 5.4 min (48 atoms, 35 k-points, 11 steps) on 16 vCPUs, summing to 11 min.", "r²SCAN single point, 6 runs (cell with vacuum): from 28 s (24 atoms, 121 k-points) to 3.2 min (48 atoms, 77 k-points) on 16 vCPUs, summing to 7.7 min.", "r²SCAN single point, 2 runs (6 atoms): 47 s (1,815 k-points) and 97 s (2,178 k-points) on 4 vCPUs (Intel Xeon).", "r²SCAN single point, 2 runs: 54 s (6 atoms, 1,936 k-points) and 1.9 min (12 atoms, 1,188 k-points) on 4 vCPUs (Intel Xeon 6975P-C).", "r²SCAN single point (12 atoms, 1,232 k-points): 9 s on one H100 GPU.", "Together these used 6.9 vCPU-hours and 9 s of an H100.", "These runs were for 6 cuts of its faces together."]}}